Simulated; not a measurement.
{"formula": "Cs3As2Br9", "space_group": "P-3m1", "property": "Bader charges", "method": {"name": "r²SCAN+rVV10, with Bader's analysis of the density", "program": "our DFT code", "known_error": "In our tests on over 100 crystals, our DFT code's and VASP's mean charges of an element differed by 0.01 e in the median, and by about 0.3 e at most, in perchlorates, where our DFT code's match a calculation with all the electrons."}, "notes": ["Sites are numbered by element in the order of the structure's list, and are given only where an element's atoms differ by 0.05 e or more.", "A Bader charge is not an oxidation state: in a salt it's usually smaller, and in an alloy it also counts how the atoms share the space.", "Our own script averages the atoms' charges, and gives any maximum of the density on a bond between two like atoms of a non-metal or metalloid to those atoms.", "The remaining notes are on the crystal's structure and ground state.", "The gap of a halide in r²SCAN+rVV10 is typically 25 to 35% too narrow, by our tests."], "structure": {"cell": {"a": 7.634, "c": 9.359}, "sites": [["Cs", "1a", 0, 0, 0], ["Cs", "2d", "1/3", "2/3", 0.3245], ["As", "2d", "1/3", "2/3", 0.8114], ["Br", "3e", 0.5, 0, 0], ["Br", "6i", 0.1735, 0.8265, 0.6674]], "relaxed_in": "r²SCAN+rVV10", "starting_structure": "a calculated one from the Open Quantum Materials Database"}, "values": {"mean_charges_e": {"Cs": 0.86, "As": 1.04, "Br": -0.52}, "charges_of_unlike_sites_e": {"Br1": -0.58, "Br2": -0.49}, "mean_basin_volumes_Å3": {"Cs": 37.4, "As": 15.9, "Br": 36.4}}, "ground_state": {"method": "r²SCAN+rVV10", "program": "our DFT code", "energy_above_hull_meV_per_atom": 0, "magnetic_order": "none"}, "notes_on_the_results": {"notes": ["The remaining notes are on the crystal's structure and ground state.", "The crystal's relaxation began in space group P321 with 14 atoms in the primitive cell, and ended within 0.03 Å of the higher symmetry of space group P-3m1."]}, "run_times": {"this_property": ["Our DFT code, r²SCAN+rVV10 single point with Bader charges (14 atoms, 100 k-points): 42 s on 4 vCPUs (Intel Xeon)."]}}